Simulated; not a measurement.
{"formula": "Ca2Ni3Si2", "space_group": "Pmma", "property": "orbital make-up of the electronic states", "method": {"name": "r²SCAN, with Löwdin's projections of the states", "program": "our DFT code", "known_error": "In our tests on 61 crystals, our DFT code and VASP agreed within 0.05 eV on a centre and 1 point on a share nine times in ten, but another choice of orbitals often changes a share by 10 to 60% of itself, and typically moves a centre by 0.1 eV, or by 0.3 for an early metal's d and 0.7 for a metal's p."}, "notes": ["Our DFT code projects the states on free atoms' orbitals, made orthogonal by Löwdin's method, and our own script averages over energy, so counts and shares are approximate.", "A shell's centre is the mean energy of the middle 80% of its filled states, over all its element's atoms, and its marks are the means around their 10% and 90% points. Its count includes its share of the bonds, so a formally empty shell has one too.", "Energies are from the Fermi level, and states are counted down to −12 eV, or −17 for Si 3p. A shell may have gaps between its marks, so its centre is a mean and needn't be a level. Weight in a distant band can pull a mark far out, and the centre too.", "Densities of states are of both spins, and are converged to about 5%, except beside narrow peaks and in dips. Those at the Fermi level are averaged over about 0.1 eV, so beside a steep edge they take in its tail.", "The rest of the states lies in shells that aren't named, such as most elements' outer s, or in no orbital, as between the atoms. Most metals' empty p shells aren't projected on, so their neighbours' counts and shares take in part of that weight.", "The empty d shell of Ca is projected on for the shares, and not for the counts.", "The d shell of Ca is wide enough to take in part of the neighbours' states, so its weight at the Fermi level can be too high."], "values": {"filled_shells": {"Ni 3d": {"electrons_per_atom": 9.0, "centre_eV": -2.04, "lower_mark_eV": -3.7, "upper_mark_eV": -0.9}, "Si 3p": {"electrons_per_atom": 3.6, "centre_eV": -3.09, "lower_mark_eV": -5.1, "upper_mark_eV": -0.6}}, "states_at_the_fermi_level_per_eV_per_atom": 0.58, "mean_states_per_eV_per_atom_in_ranges_from_the_fermi_level": {"−1.5 to 0 eV": 1.09, "−0.3 to 0 eV": 0.61, "0 to 0.3 eV": 0.41, "0 to 1.5 eV": 0.5}, "shares_at_the_fermi_level_percent": {"Ni 3d": 48, "Si 3p": 25, "Ca 3d": 15, "the rest": 12}, "states_at_the_fermi_level_per_eV_per_atom_of_its_element": {"Ca 3d": 0.3, "Ni 3d": 0.64, "Si 3p": 0.5}}, "structure": {"cell": {"a": 8.977, "b": 3.88, "c": 6.913}, "sites": [["Ca", "2a", 0, 0, 0], ["Ca", "2f", 0.25, 0.5, 0.3249], ["Ni", "2e", 0.25, 0, 0.6784], ["Ni", "4j", 0.0715, 0.5, 0.6508], ["Si", "2c", 0, 0, 0.5], ["Si", "2f", 0.25, 0.5, 0.8788]], "relaxed_in": "r²SCAN", "starting_structure": "a calculated one, made by putting other elements into a structure from the Materials Project or the Crystallography Open Database and relaxing it with the learned potential PET-OMat"}, "ground_state": {"method": "r²SCAN", "program": "our DFT code", "energy_above_hull_meV_per_atom": 8, "magnetic_order": "none"}, "notes_on_the_results": {"notes": ["Within 1.5 eV of the Fermi level the density of states, per eV and atom and averaged over about 0.1 eV, is highest (2.19) at −1.25 eV. It stays above half of that from −2.93 to −0.98 eV, which reaches beyond those 1.5 eV. Within 1.5 eV of the Fermi level it is lowest (0.35) at +0.25 eV."]}, "run_times": {"this_property": ["Our DFT code, r²SCAN single point with density of states, 2 runs (14 atoms, 180 k-points, 1,360-point k-mesh for the density of states): 39 to 42 s each on 16 vCPUs (AMD EPYC).", "Of these, the runs added for the analysis of the shells (methods run: r²SCAN) used 10 vCPU-minutes.", "Of these, the runs added for the analysis of the Fermi level (methods run: r²SCAN) used 11 vCPU-minutes.", "A calculation may also rest on runs that weren't added for it."]}}